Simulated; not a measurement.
{"formula": "Hf2Rh2BiAs", "space_group": "Pm", "property": "electric field gradients and quadrupole couplings", "method": {"name": "r²SCAN", "program": "dft", "known_error": "In our tests on 74 crystals, 83 quadrupole couplings of various elements lay typically 10% from the measured ones, and within 25% four times in five, though small ones can be far off."}, "notes": ["The gradients are for atoms at rest. Vzz is the tensor's principal value of largest size. A coupling is the size of eQVzz/h, for the isotope's tabulated quadrupole moment Q (Stone, IAEA, INDC(NDS)-0833, 2021, and for Bi arXiv:2503.19488). A site's number counts its element's sites in the structure's order. The gradients are calculated with harder PAW data than usual, which can change the gradients at elements other than Bi by about a tenth.", "Spin–orbit coupling is left out, which can move the gradients at and beside Hf and Bi. In our tests it moved some heavy elements' by next to nothing, and Bi's in Bi₂Se₃ by over half.", "The remaining notes are on the crystal's structure and ground state.", "Without spin–orbit coupling, the gap in r²SCAN of a compound of Pb, Bi or Po can be far wider than the real one, as it is in PbTe and Bi₂Te₃."], "caution": "Some of these results are doubtful; see the notes after them.", "structure": {"cell": {"a": 10.767, "b": 4.39, "c": 10.796, "beta": 109.54}, "sites": [["Hf", "1a", 0, 0, 0], ["Hf", "1a", 0.2404, 0, 0.754], ["Hf", "1a", 0.4913, 0, 0.5082], ["Hf", "1a", 0.7489, 0, 0.271], ["Hf", "1b", 0.1207, 0.5, 0.394], ["Hf", "1b", 0.3736, 0.5, 0.1343], ["Hf", "1b", 0.6125, 0.5, 0.8761], ["Hf", "1b", 0.874, 0.5, 0.6321], ["Rh", "1a", 0.0004, 0, 0.7545], ["Rh", "1a", 0.2418, 0, 0.5146], ["Rh", "1a", 0.5043, 0, 0.268], ["Rh", "1a", 0.7442, 0, 0.0067], ["Rh", "1b", 0.1229, 0.5, 0.1221], ["Rh", "1b", 0.3608, 0.5, 0.8743], ["Rh", "1b", 0.6099, 0.5, 0.6242], ["Rh", "1b", 0.8735, 0.5, 0.3946], ["Bi", "1a", 0.2444, 0, 0.2596], ["Bi", "1a", 0.494, 0, 0.0091], ["Bi", "1a", 0.7444, 0, 0.7549], ["Bi", "1b", 0.8723, 0.5, 0.1355], ["As", "1a", 0.9959, 0, 0.5109], ["As", "1b", 0.1206, 0.5, 0.8794], ["As", "1b", 0.3672, 0.5, 0.6327], ["As", "1b", 0.6214, 0.5, 0.3865]], "relaxed_in": "r²SCAN", "starting_structure": "a calculated one from the Open Quantum Materials Database"}, "values": {"sites": {"Hf1": {"Vzz_1e21_V_per_m2": 2.09, "asymmetry": 0.74, "isotope": "177Hf", "quadrupole_coupling_size_MHz": 170, "highest_NQR_line_MHz": 34.3}, "Hf2": {"Vzz_1e21_V_per_m2": -1.0, "asymmetry": 0.56, "isotope": "177Hf", "quadrupole_coupling_size_MHz": 81.2, "highest_NQR_line_MHz": 16.8}, "Hf3": {"Vzz_1e21_V_per_m2": -2.69, "asymmetry": 0.59, "isotope": "177Hf", "quadrupole_coupling_size_MHz": 219, "highest_NQR_line_MHz": 45.2}, "Hf4": {"Vzz_1e21_V_per_m2": 3.43, "asymmetry": 0.1, "isotope": "177Hf", "quadrupole_coupling_size_MHz": 279, "highest_NQR_line_MHz": 59.8}, "Hf5": {"Vzz_1e21_V_per_m2": 6.54, "asymmetry": 0.01, "isotope": "177Hf", "quadrupole_coupling_size_MHz": 533, "highest_NQR_line_MHz": 114}, "Hf6": {"Vzz_1e21_V_per_m2": 3.09, "asymmetry": 0.07, "isotope": "177Hf", "quadrupole_coupling_size_MHz": 252, "highest_NQR_line_MHz": 54.0}, "Hf7": {"Vzz_1e21_V_per_m2": -2.11, "asymmetry": 0.57, "isotope": "177Hf", "quadrupole_coupling_size_MHz": 172, "highest_NQR_line_MHz": 35.5}, "Hf8": {"Vzz_1e21_V_per_m2": 2.66, "asymmetry": 0.35, "isotope": "177Hf", "quadrupole_coupling_size_MHz": 217, "highest_NQR_line_MHz": 45.8}, "Rh1": {"Vzz_1e21_V_per_m2": 1.46, "asymmetry": 0.73}, "Rh2": {"Vzz_1e21_V_per_m2": 1.16, "asymmetry": 0.17}, "Rh3": {"Vzz_1e21_V_per_m2": -1.87, "asymmetry": 0.97}, "Rh4": {"Vzz_1e21_V_per_m2": 1.36, "asymmetry": 0.47}, "Rh5": {"Vzz_1e21_V_per_m2": 0.69, "asymmetry": 0.87}, "Rh6": {"Vzz_1e21_V_per_m2": -2.4, "asymmetry": 0.77}, "Rh7": {"Vzz_1e21_V_per_m2": -2.29, "asymmetry": 0.34}, "Rh8": {"Vzz_1e21_V_per_m2": 0.69, "asymmetry": 0.19}, "Bi1": {"Vzz_1e21_V_per_m2": 6.09, "asymmetry": 0.15, "Vzz_axis": "at 89° to its shortest bond (to Rh)", "isotope": "209Bi", "quadrupole_coupling_size_MHz": 62.1, "highest_NQR_line_MHz": 10.3}, "Bi2": {"Vzz_1e21_V_per_m2": 7.93, "asymmetry": 0.69, "Vzz_axis": "at 72° to its shortest bond (to Rh)", "isotope": "209Bi", "quadrupole_coupling_size_MHz": 80.9, "highest_NQR_line_MHz": 12.9}, "Bi3": {"Vzz_1e21_V_per_m2": -1.77, "asymmetry": 0.35, "Vzz_axis": "at 26° to its shortest bond (to Rh)", "isotope": "209Bi", "quadrupole_coupling_size_MHz": 18.1, "highest_NQR_line_MHz": 2.98}, "Bi4": {"Vzz_1e21_V_per_m2": 7.44, "asymmetry": 0.72, "Vzz_axis": "towards a neighbouring Rh", "isotope": "209Bi", "quadrupole_coupling_size_MHz": 75.9, "highest_NQR_line_MHz": 12.1}, "As1": {"Vzz_1e21_V_per_m2": -1.42, "asymmetry": 0.83, "isotope": "75As", "quadrupole_coupling_size_MHz": 10.7, "highest_NQR_line_MHz": 5.94}, "As2": {"Vzz_1e21_V_per_m2": -2.41, "asymmetry": 0.14, "isotope": "75As", "quadrupole_coupling_size_MHz": 18.1, "highest_NQR_line_MHz": 9.08}, "As3": {"Vzz_1e21_V_per_m2": -1.51, "asymmetry": 0.76, "isotope": "75As", "quadrupole_coupling_size_MHz": 11.4, "highest_NQR_line_MHz": 6.22}, "As4": {"Vzz_1e21_V_per_m2": 2.09, "asymmetry": 0.94, "isotope": "75As", "quadrupole_coupling_size_MHz": 15.7, "highest_NQR_line_MHz": 8.93}}}, "ground_state": {"method": "r²SCAN", "program": "dft", "energy_above_hull_meV_per_atom": 32, "magnetic_order": "none"}, "notes_on_the_results": {"notes": ["By Löwdin's projections, Bi1's p orbital along the axis of Vzz holds 1.20 electrons, and the two across it 1.22 each on average; Bi2's p orbital along the axis of Vzz holds 1.20 electrons, and the two across it 1.21 each on average; Bi4's p orbital along the axis of Vzz holds 1.20 electrons, and the two across it 1.22 each on average. These counts move charge from anions to cations, so they compare only between sites with like neighbours, and to about 0.03 electron. In our tests an imbalance of under 0.2 electron followed the gradient poorly.", "Where the asymmetry is near 1, Vzz's sign and axis say little.", "The remaining notes are on the crystal's structure and ground state.", "The ground state's band edges weren't searched for again with spin–orbit coupling, so its gap with that may be too wide."]}, "run_times": {"this_property": ["r²SCAN single point with electric field gradients (24 atoms, 84 k-points, 800 eV cutoff): 2.5 min on 16 vCPUs (AMD EPYC).", "r²SCAN single point (24 atoms, 84 k-points): 42 s on 16 vCPUs (AMD EPYC).", "Together these used 50 vCPU-minutes."]}}